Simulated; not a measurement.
{"formula": "V12Al3Sb", "space_group": "Pmmm", "property": "magnetic ground state among collinear orders", "method": {"name": "r²SCAN", "program": "dft", "known_error": "On metals of V to Ni other than oxides and halides in our tests, it told rightly whether a magnet has a net moment or is an antiferromagnet in 82 of 96, made strong magnets' net moments 14% too large on average, and gave moments to 13 of 22 that have no magnetic order. Its competing phases and elements may have used any of our builds. Put on one zero, their energies agreed within 0.13 meV per atom in nine of ten, but about one magnetic run in fifty ended in another state."}, "notes": ["The moments are spins alone, and a site's is that within a sphere whose radius is about 0.4 of its atom's shortest bond.", "A label such as V1 counts that element's sites, in the structure's order.", "The values with spin–orbit coupling rest on a further run, with no atom moved and the spins started along c. All the others leave it out.", "The polarisation is averaged over about 0.1 eV.", "Moments that are too large can reverse the polarisation's sign, as they do in iron.", "In our tests r²SCAN made most magnetic metals' net moments too large, a few by over half. A weak moment can be several times too large, and even a large one may not be real."], "caution": "Some of these results are doubtful; see the notes after them.", "values": {"magnetic_order": "ferrimagnetic", "kind_of_order_is_decided_in_this_method": false, "net_moment_μB_per_formula_unit": 0.47, "magnetisation_T": 0.024, "site_moments_μB": {"V1": [0.74, -0.78], "V2": [0.7, -0.58], "V3": 0.13, "V4": -0.11, "V5": [0.82, -0.72]}, "spin_polarisation_at_fermi_level_percent": 0, "with_spin_orbit": {"sizes_of_spin_moments_μB": {"V": {"from": 0.13, "to": 0.81}}, "net_spin_moment_μB_per_formula_unit": 0.41}, "without_it_on_the_same_k_points": {"sizes_of_spin_moments_μB": {"V": {"from": 0.13, "to": 0.82}}, "net_spin_moment_μB_per_formula_unit": 0.41}, "list_of_orders": [{"order": "the ground state's order (spins opposed in all of the V2–V2 pairs at 2.29 Å and all of the V5–V5 pairs at 2.36 Å)", "energy_meV_per_magnetic_atom": -3.3}, {"order": "parallel spins (0.3 μB on V)", "energy_meV_per_magnetic_atom": 0}, {"order": "spins opposed in all of the V2–V2 pairs at 2.29 Å (0.8 μB on only 1/3 of the V)", "energy_meV_per_magnetic_atom": 3.3}]}, "structure": {"cell": {"a": 4.859, "b": 4.823, "c": 9.643}, "sites": [["V", "2i", 0.253, 0, 0], ["V", "2j", 0.2353, 0, 0.5], ["V", "2r", 0, 0.5, 0.1201], ["V", "2r", 0, 0.5, 0.3689], ["V", "4v", 0.5, 0.2441, 0.2438], ["Al", "1f", 0.5, 0.5, 0], ["Al", "2q", 0, 0, 0.2493], ["Sb", "1h", 0.5, 0.5, 0.5]], "relaxed_in": "r²SCAN", "starting_structure": "a calculated one from the Alexandria database"}, "ground_state": {"method": "r²SCAN", "program": "dft", "energy_above_hull_meV_per_atom": 84}, "notes_on_the_results": {"notes": ["By their coarse meshes of k-points, the list's energies can be several meV off.", "The magnetic order is undecided, since the lowest states are too close to rank with confidence. One of them has a net moment of 1.4 μB per formula unit, and the values are for another. Spins are opposed in all of the V2–V2 pairs at 2.29 Å and in all of the V5–V5 pairs at 2.36 Å.", "This is the lowest state found from 28 collinear starts. The list's distances and energies, per magnetic atom, are from rougher runs with fewer k-points, on one structure close to the final one. With the two compared states relaxed and with the full k-points, this state lies 1.7 meV per magnetic atom below parallel spins. The list leaves out further states, from +3.5 up. The atoms that count as magnetic here are 2/3 of the V.", "In its magnetic order, a distortion strains the crystal by up to 0.9% and shifts atoms by up to 0.06 Å, which is averaged out in the structure that is given."]}}